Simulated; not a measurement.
{"formula": "ScCoIrAl", "space_group": "F-43m", "property": "Mössbauer parameters", "of": {"nucleus": "193Ir"}, "method": {"name": "r²SCAN", "program": "dft", "known_error": "These runs use the DFT code's usual PAW data, as the ground state did."}, "notes": ["The hyperfine field rests on the calculated magnetic order, leaves out its orbital and dipolar parts, which can be as large, and isn't given as a value. It has hardly been tested at this nucleus, and may be several times off.", "Spin–orbit coupling is left out, which can move the gradients at and beside Ir. In our tests it moved some heavy elements' by next to nothing, and Bi's in Bi₂Se₃ by over half.", "The gradients are those of the magnetic state, whose order, uneven filling of the orbitals or slight distortion can give a site a gradient or an asymmetry that the structure's symmetry forbids.", "The remaining notes are on the crystal's structure and ground state.", "r²SCAN puts the magnetic metals Cr, Fe and Co too low in energy beside many of their compounds, so one that has been made can seem unstable, most of all where that element is among its competing phases.", "r²SCAN can give a metal moments that are too large, or that the real one lacks, and can choose the wrong order."], "caution": "The crystal's structure or ground state is in some doubt; see the notes after the results.", "structure": {"cell": {"a": 6.114}, "sites": [["Sc", "4a", 0, 0, 0], ["Co", "4c", 0.25, 0.25, 0.25], ["Ir", "4d", 0.75, 0.75, 0.75], ["Al", "4b", 0.5, 0.5, 0.5]], "relaxed_in": "r²SCAN", "starting_structure": "a calculated one from the Open Quantum Materials Database"}, "values": {"sites": {"Ir": {"isomer_shift_mm_per_s": 0.85, "quadrupole_splitting_mm_per_s": 0.5, "Vzz_1e21_V_per_m2": 3.26, "asymmetry": 0, "Vzz_axis": "along ⟨111⟩ (along its bonds to Al and Sc)", "contact_hyperfine_field_T": null}}}, "ground_state": {"method": "r²SCAN", "program": "dft", "energy_above_hull_meV_per_atom": 51, "magnetic_order": "antiferromagnetic"}, "notes_on_the_results": {"notes": ["The parameters are for atoms at rest. Velocities are for the γ ray of 73 keV. The splitting has the sign of eQVzz, for the ground level's tabulated quadrupole moment Q of +751 mb (Stone, IAEA, INDC(NDS)-0833, 2021).", "At Ir the calculation gives a contact hyperfine field of size 0.5 T.", "By Löwdin's projections in the DFT code, Ir's d orbitals hold 8.15 electrons, and dxy + dx²−y² − (dxz + dyz)/2 − dz² is 0.00, with z along the axis of Vzz. These counts move charge from anions to cations, so they compare only between sites with like neighbours, and to about 0.03 electron. A positive imbalance makes Vzz more positive, but uneven p orbitals, which aren't counted, often outweigh it.", "The isomer shift is against Ir metal, from the density at the nucleus by a straight line that is fitted to the measured shifts of 7 sites. So few sites make the known error itself unsure, and five of them are complex ions, which we calculated in salts of our own choice.", "The structure's symmetry would allow no gradient at Ir, but the magnetic order, or a distortion too slight to be shown, breaks that symmetry.", "The remaining notes are on the crystal's structure and ground state.", "In its magnetic order, a distortion strains the crystal by up to 0.2%, which is averaged out in the structure that is given."]}, "run_times": {"this_property": ["r²SCAN single point with electric field gradients (8 atoms, 4,000 k-points, spin-polarised): 2.4 min on 16 vCPUs (Intel Xeon).", "r²SCAN single point with electric field gradients on a coarser k-mesh as a check (8 atoms, 1,728 k-points, spin-polarised): 3.1 min on 4 vCPUs (Intel Xeon).", "r²SCAN single point (8 atoms, 864 k-points, spin-polarised): 36 s on 16 vCPUs (AMD EPYC).", "Together these used 60 vCPU-minutes."]}}